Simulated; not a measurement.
{"formula": "K4PdP2S8", "space_group": "P-1", "property": "band gap", "method": {"name": "HSE06, without phonons or spin–orbit coupling, but for the values that name the coupling", "program": "dft", "known_error": "In our tests on nine compounds of Pd, Pt or Ir without moments, none an oxide, fluoride or chloride, HSE06 missed the measured gap by 0.3 eV on average, either way."}, "notes": ["Coordinates of k are in the reciprocal axes of the conventional cell."], "structure": {"cell": {"a": 6.335, "b": 6.812, "c": 8.939, "alpha": 88.46, "beta": 81.84, "gamma": 84.4}, "sites": [["K", "2i", 0.2486, 0.7848, 0.5289], ["K", "2i", 0.2962, 0.3341, 0.1409], ["Pd", "1a", 0, 0, 0], ["P", "2i", 0.1728, 0.2719, 0.7371], ["S", "2i", 0.1369, 0.8074, 0.1923], ["S", "2i", 0.2177, 0.533, 0.8214], ["S", "2i", 0.2446, 0.2629, 0.5098], ["S", "2i", 0.3289, 0.041, 0.8492]], "relaxed_in": "r²SCAN+rVV10", "starting_structure": "a calculated one from the Materials Project"}, "values": {"band_gap_eV": 2.82, "gap_type": "direct", "valence_top_at": "zone-boundary point k = (0.5, 0, 0)", "conduction_bottom_at": "zone-boundary point k = (0.5, 0, 0)", "least_direct_gap_eV": 2.82, "band_gap_with_spin_orbit_eV": 2.82}, "ground_state": {"method": "r²SCAN+rVV10", "program": "dft", "energy_above_hull_meV_per_atom": 0, "band_gap_eV": 1.9, "magnetic_order": "none"}, "notes_on_the_results": {"notes": ["Spin–orbit coupling doesn't change the gap in r²SCAN on this structure, and so is taken not to change HSE06's."]}, "run_times": {"this_property": ["HSE06 single point with band energies (15 atoms, 30 k-points, bands at 7 k-points): 27 s on 16 vCPUs (AMD EPYC).", "r²SCAN single point (15 atoms, 24 k-points): 14 s on 4 vCPUs (AMD EPYC).", "r²SCAN single point (15 atoms, 108 k-points): 12 s on 16 vCPUs (AMD EPYC).", "r²SCAN single point with band energies (15 atoms, 24 k-points, bands at 106 k-points): 13 s on 16 vCPUs (AMD EPYC).", "r²SCAN single point with band energies (15 atoms, 24 k-points, bands at 16 k-points): 19 s on 4 vCPUs (AMD EPYC).", "r²SCAN+SOC single point with band energies (15 atoms, 24 k-points, with a search for the band edges over many further k-points): 19 s on 16 vCPUs (AMD EPYC).", "Together these used 21 vCPU-minutes.", "Of these, the runs added for a study of the band edges with spin–orbit coupling (methods run: r²SCAN, r²SCAN+SOC) used 14 vCPU-minutes.", "A calculation may also rest on runs that weren't added for it."]}}